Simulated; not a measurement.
{"step": "CH3CH(CH)NCHCNC(CH2)CH2* → CH3CH(C)NCHCNC(CH2)CH2* + H*", "face": "Ni(111)", "about": "Part of a network of reactions for the thermal atomic layer deposition of Ni on itself. The slab was cut from the crystal at rev-vdW-DF2's lattice (a = 3.497 Å), and is 6.1 Å thick, with its lowest 50% of atoms held. It's a magnet in rev-vdW-DF2, with up to 0.7 μB on an atom, and the learned potentials that proposed its structures take no spin. In rev-vdW-DF2's tests of this slab with Cl, CO and an adatom, a finer k-mesh than the energies' moved an energy of adsorption by up to 0.01 eV (0.8%), a wider cell (where the site was the same) by 0.007 eV (0.4%), and more held layers by 0.01 eV (0.6%), where the percentages are of those energies' mean size. r²SCAN+rVV10 makes the clean slab a stronger magnet than rev-vdW-DF2 does (0.81 μB an atom against 0.65), and can stand apart on it: counted from CH₄ and H₂, it puts a C atom 0.48 eV higher, against at most 0.13 on the pure metals without spin.", "method": "Plane-wave PAW DFT in our DFT code. rev-vdW-DF2 made the structures and vibrations, from starts that learned potentials proposed, and r²SCAN+rVV10, optB88-vdW and RPBE are single points on those structures. optB88-vdW is close kin to rev-vdW-DF2, so their agreement shows little, and RPBE has no dispersion, so it binds large fragments too weakly. A star marks what is adsorbed. Each fragment is alone in its cell on a clean face, where a film that grows is crowded and rough. Energies are electronic, with no zero-point energy unless they say so. The slab is Ni100, with its lowest 50 atoms held, in a cell of 1.32 nm² by 22.5 Å, with a dipole correction. Its k-mesh is 2×2 shifted for structures and 2×2 shifted for energies, which are extrapolated from a Gaussian smearing of 0.2 eV. Each energy had a search for lower electronic states. rev-vdW-DF2's also tested for a magnet, and the other methods have spin only where it found one. Wavenumbers are with the slab held still, so by the reduced mass the stretch of a bond to one of its atoms is too low, by up to about half where that atom is much the lighter. Reactants and products are each at their lowest found, and apart, from runs that aren't among those timed here. Atoms count as bonded within 1.22 times the sum of their covalent radii plus 0.1 Å, and hollows of different stacking aren't told apart.", "search": "The learned potential PET-MAD began 18 scans and 40 guesses with the bonds half made, and refined the lowest, which it also tried at 24 other places. Another learned potential climbed from 32 copies of the lowest tops. DFT tried 2 of the lowest paths, and a lower one may exist. Moves between sites and conformers are taken to be faster than the step. One calculator jumped between all these structures, which is the likely cause of any warning on its trajectory's energy.", "known_errors": ["Against 15 barriers of small molecules on Ru, Rh, Ir and NiAl, derived from measurements (three are those of functionals that match molecular beams, one of them RPBE), the mean absolute error was 0.41 eV (46% of the mean size) in rev-vdW-DF2, 0.50 (55%) in r²SCAN+rVV10, 0.35 (39%) in optB88-vdW and 0.16 (18%) in RPBE. On average rev-vdW-DF2 put the 7 from the gas 0.56 eV (77%) too low, the 5 splittings on the surface 0.29 eV (31%) too low and the 3 recombinations 0.28 eV (22%) too high. In rev-vdW-DF2, 29 differences between them of over 0.2 eV (0.87 on average) were 58% off, and 86% had the right sign. So rev-vdW-DF2 missed our pass mark (0.2 eV and 25%, with differences under 50% off and 85% right in sign). RPBE met it. Trends between faces are barely tested. No measured case had a halogen, a precursor or a large ligand, or was on Mo or a silicide.", "A random 162 steps were searched again on PET-MAD alone, about three times as hard and from another seed. In rev-vdW-DF2 its top was over 0.1 eV lower (about 14% of a typical barrier) in 24, and that much higher in 11. Only 10 of the lower ones were converged saddles that lead to the products, and those were at most 0.5 eV lower.", "As a test of the program alone, VASP made r²SCAN+rVV10 single points on the same structures for 1099 steps of smaller fragments without spin. Its barriers differed from our DFT code's by a mean 0.004 eV (0.6% of their mean size), and by at most 0.03."], "outcome": "The top is a saddle that was converged on DFT's forces, with a negative curvature along its mode. DFT relaxations from its two sides gave the structures before and after it. Those could stop at 0.05 eV/Å, so either may be a shelf and no true minimum.", "top_above_the_reactants_eV": {"rev-vdW-DF2": 0.58, "r²SCAN+rVV10": 0.78, "optB88-vdW": 0.63, "RPBE": 0.59, "range": "0.20 eV, 31% of their mean size (0.20 eV without RPBE)"}, "reaction_energy_eV": {"rev-vdW-DF2": -0.14, "r²SCAN+rVV10": 0.04, "optB88-vdW": -0.13, "RPBE": -0.16, "range": "0.20 eV, 170% of their mean size (0.18 eV without RPBE)", "signs": "differ"}, "rates": {"about": "By transition-state theory, at kT/h over the highest in free energy of the top and the two sides, with no tunnelling, diffusion or count of equivalent paths. Where two fragments meet, a constant is per site, and is to be multiplied by both coverages. The adsorbate's atoms vibrate harmonically on a rigid slab, with imaginary modes and those under 50 cm⁻¹ raised to that, which understates the entropy of what is loosely bound.", "°C": [200, 300, 400], "forward": {"rev-vdW-DF2_zero_point_change_to_the_top_eV": -0.15, "rev-vdW-DF2_prefactor_over_the_top_at_300_°C_per_s": "6.3e+12", "log10_rate_constant_per_s": {"rev-vdW-DF2": [8.1, 9.0, 9.6], "r²SCAN+rVV10": [6.0, 7.2, 8.1], "optB88-vdW": [7.6, 8.6, 9.2], "RPBE": [8.1, 9.0, 9.6], "range": [2.1, 1.8, 1.5], "range_without_RPBE": [2.1, 1.8, 1.5]}}, "backward": {"rev-vdW-DF2_zero_point_change_to_the_top_eV": -0.06, "rev-vdW-DF2_prefactor_over_the_top_at_300_°C_per_s": "1.1e+13", "log10_rate_constant_per_s": {"rev-vdW-DF2": [5.9, 7.2, 8.1], "r²SCAN+rVV10": [5.7, 7.1, 8.0], "optB88-vdW": [5.6, 6.9, 7.9], "RPBE": [5.7, 7.0, 8.0], "range": [0.3, 0.3, 0.2], "range_without_RPBE": [0.3, 0.3, 0.2]}}}, "in_rev-vdW-DF2": {"apart": {"CH3CH(CH)NCHCNC(CH2)CH2*": "C to 3 Ni (×2); N to 1 Ni (×2); C to 1 Ni (×4)", "CH3CH(C)NCHCNC(CH2)CH2*": "C to 3 Ni (×2); N to 1 Ni (×2); C to 1 Ni (×4)", "H*": "H to 3 Ni"}, "along_the_path": {"before": {"eV_against_the_top_on_the_structures_mesh": -0.6, "parting_C1–H2_Å": 1.13, "bonded": "C to 3 Ni (×2); N to 1 Ni (×2); C to 1 Ni (×4)"}, "top": {"eV_against_the_top_on_the_structures_mesh": 0.0, "parting_C1–H2_Å": 1.49, "bonded": "C to 3 Ni (×2); H to 2 Ni; N to 1 Ni (×2); C to 1 Ni (×4)"}, "after": {"eV_against_the_top_on_the_structures_mesh": -0.23, "parting_C1–H2_Å": 2.1, "bonded": "C to 3 Ni (×2); H to 3 Ni; N to 1 Ni (×2); C to 1 Ni (×4)"}}, "at_the_top": {"bonds_to_the_slab_Å": {"C1–Ni(s)": [1.83, 1.88, 1.93], "H2–Ni(s)": [1.74, 1.75], "N9–Ni(s)": [1.92], "C10–Ni(s)": [2.19], "C12–Ni(s)": [1.9, 2.07, 2.29], "N13–Ni(s)": [1.97], "C14–Ni(s)": [2.29], "C15–Ni(s)": [1.98], "C18–Ni(s)": [2.0]}, "own_bonds_Å": {"C1–C3": 1.53, "C3–C5": 1.53, "C3–N9": 1.49, "N9–C10": 1.34, "C10–C12": 1.45, "C12–N13": 1.38, "N13–C14": 1.38, "C14–C15": 1.46, "C14–C18": 1.44}, "bader_charge_e": -1.22, "bader_charges_e": {"C1": -0.45, "C3": 0.34, "C5": 0.03, "N9": -1.0, "C10": 0.43, "C12": 0.15, "N13": -1.05, "C14": 0.35, "C15": -0.12, "C18": -0.14}, "work_function_eV": {"clean": 5.34, "with_it": 4.46}, "d_band_centre_of_the_bonded_atoms_when_clean_eV": -1.46, "moment_of_the_cell_μB": {"clean": 64.57, "with_it": 59.83}, "largest_move_of_a_slab_atom_Å": 0.23, "wavenumbers_cm-1": "850i 86 93 121 163 200 220 238 252 320 326 342 358 404 409 424 437 483 530 544 557 580 613 639 669 710 815 838 873 884 915 926 973 979 1030 1037 1070 1090 1176 1212 1232 1245 1263 1280 1295 1345 1368 1406 1413 1427 1430 2891 2936 2980 2987 3002 3010 3019 3064 3078", "structure_Å": "C1 0.00 0.00 1.21; H2 0.09 1.48 1.17; C3 -0.64 -0.61 2.45; H4 0.12 -1.18 3.02; C5 -1.31 0.41 3.37; H6 -2.10 0.95 2.83; H7 -0.57 1.14 3.73; H8 -1.76 -0.10 4.24; N9 -1.66 -1.55 1.89; C10 -1.54 -2.86 2.14; H11 -0.85 -3.21 2.93; C12 -2.45 -3.80 1.52; N13 -2.44 -5.11 1.96; C14 -3.60 -5.88 2.02; C15 -3.42 -7.32 2.11; H16 -2.43 -7.63 2.47; H17 -4.24 -7.87 2.58; C18 -4.92 -5.29 2.08; H19 -4.97 -4.24 2.41; H20 -5.70 -5.92 2.50; Ni(s) 0.27 -1.27 -0.09; Ni(s) -1.08 0.95 0.00; Ni(s) 1.42 0.86 0.23; Ni(s) -2.28 -1.18 0.12; Ni(s) -1.02 -3.39 0.08; Ni(s) -3.54 -3.32 0.04; Ni(s) -2.21 -5.55 0.05; Ni(s) -4.81 -5.50 0.10; Ni(s) -3.50 -7.69 0.16"}}, "notes": ["Whatever has over nine atoms other than H is in a wider cell than the rest. Each energy is taken against its own cell's clean slab."], "doubts": ["Some of these results are doubtful; see the notes after them."], "notes_on_the_results": {"doubts": ["CH3CH(CH)NCHCNC(CH2)CH2* changes the cell's moment by -3.9 μB in rev-vdW-DF2, but by -0.5 in r²SCAN+rVV10, so their magnetic states may differ.", "The top changes the cell's moment by -4.7 μB in rev-vdW-DF2, but by -1.5 in r²SCAN+rVV10, so their magnetic states may differ."]}, "run_times": ["a search for a fragment's poses with the learned potential PET-MAD (120 atoms): 973 s on 16 vCPUs (AMD EPYC).", "a search for a step's saddles with the learned potential PET-MAD (120 atoms): 2,607 s on 16 vCPUs (Intel Xeon).", "rev-vdW-DF2 search for a saddle and its ends in our DFT code, with the learned potential PET-MAD choosing the steps (120 atoms): 4,629 s on 16 vCPUs (Intel Xeon).", "rev-vdW-DF2 relaxation of a slab in our DFT code (100 atoms): 535 s on 16 vCPUs (Intel Xeon).", "rev-vdW-DF2 single point on a slab in our DFT code, with a search for lower electronic states, 3 runs (100 to 120 atoms): 277 to 533 s each on 16 vCPUs (AMD EPYC, Intel Xeon).", "r²SCAN+rVV10 single point on a slab in our DFT code, with a search for lower electronic states, 2 runs (100 to 120 atoms): 543 to 613 s each on 16 vCPUs (AMD EPYC).", "optB88-vdW single point on a slab in our DFT code, with a search for lower electronic states, 2 runs (100 to 120 atoms): 272 to 298 s each on 16 vCPUs (AMD EPYC).", "RPBE single point on a slab in our DFT code, with a search for lower electronic states, 2 runs (100 to 120 atoms): 229 to 264 s each on 16 vCPUs (AMD EPYC).", "searches for saddles and their ends with a learned potential, and not DFT (120 atoms): 26 s on one shared H100.", "rev-vdW-DF2 force constants of an adsorbate by finite differences in our DFT code, 4 runs (120 atoms): 1,232 to 3,010 s each on 16 vCPUs (AMD EPYC, Intel Xeon)."]}